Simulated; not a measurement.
{"formula": "C12H19NO6", "space_group": "P2_1", "property": "Bader charges", "method": {"name": "r²SCAN+rVV10, with Bader's analysis of the density", "program": "our DFT code", "known_error": "In our tests on over 100 crystals, our DFT code's and VASP's mean charges of an element differed by 0.01 e in the median, and by about 0.3 e at most, in perchlorates, where our DFT code's match a calculation with all the electrons."}, "notes": ["Sites are numbered by element in the order of the structure's list, and are given only where an element's atoms differ by 0.05 e or more.", "A Bader charge is not an oxidation state: in a salt it's usually smaller, and in an alloy it also counts how the atoms share the space.", "Our own script averages the atoms' charges, and gives any maximum of the density on a bond between two like atoms of a non-metal or metalloid to those atoms.", "The remaining notes are on the crystal's structure and ground state.", "In a crystal of molecules, the gap in r²SCAN+rVV10 was typically 35 to 45% narrower than by G₀W₀ in our tests."], "values": {"mean_charges_e": {"C": 0.42, "H": 0.16, "O": -1.17, "N": -1.09}, "charges_of_unlike_sites_e": {"C1": -0.01, "C2": -0.01, "C3": 0.4, "C4": 0.38, "C5": 0.39, "C6": 0.59, "C7": 1.01, "C8": 0.37, "C9": 0.5, "C10": 0.47, "C11": 0.51, "C12": 0.5, "H1": 0.61, "H2": 0.03, "H3": 0.08, "H4": 0.03, "H5": 0.11, "H6": 0.03, "H7": 0.11, "H8": 0.06, "H9": 0.41, "H10": 0.01, "H11": 0.04, "H12": 0.03, "H13": 0.07, "H14": 0.02, "H15": 0.04, "H16": 0.05, "H17": 0.64, "H18": 0.64, "H19": 0.03, "O1": -1.19, "O2": -1.16, "O3": -1.14, "O4": -1.13, "O5": -1.2, "O6": -1.2}, "mean_basin_volumes_Å3": {"C": 8.2, "H": 5.6, "O": 14.2, "N": 11.3}}, "structure": {"cell": {"a": 9.646, "b": 6.077, "c": 11.425, "beta": 111.85}, "sites": [["C", "2a", 0.0115, 0.0185, 0.1097], ["C", "2a", 0.0515, 0.8428, 0.1991], ["C", "2a", 0.0688, 0.2062, 0.8334], ["C", "2a", 0.1038, 1, 0.781], ["C", "2a", 0.131, 0.4784, 0.9702], ["C", "2a", 0.159, 0.6877, 0.5868], ["C", "2a", 0.252, 0.5209, 0.547], ["C", "2a", 0.2629, 0.8668, 0.6659], ["C", "2a", 0.3792, 0.7539, 0.7801], ["C", "2a", 0.376, 0.4787, 0.4065], ["C", "2a", 0.429, 0.9477, 0.1542], ["C", "2a", 0.4637, 0.5784, 0.7369], ["H", "2a", 0.0284, 0.1732, 0.5639], ["H", "2a", -0.0002, 0.9125, 0.729], ["H", "2a", 0.0785, 0.158, 0.1052], ["H", "2a", 0.11, 0.596, 0.6452], ["H", "2a", 0.1532, 0.8216, 0.2806], ["H", "2a", 0.1689, 0.8935, 0.86], ["H", "2a", 0.2081, 0.5615, 0.0518], ["H", "2a", 0.182, 0.3831, 0.4965], ["H", "2a", 0.252, 0.1773, 0.7275], ["H", "2a", 0.2883, 0.3704, 0.3442], ["H", "2a", 0.3207, 0.9408, 0.6092], ["H", "2a", 0.324, 0.6718, 0.8366], ["H", "2a", 0.3492, 0.0597, 0.0885], ["H", "2a", 0.3672, 0.8321, 0.1902], ["H", "2a", 0.4229, 0.576, 0.35], ["H", "2a", 0.4646, 0.3782, 0.4729], ["H", "2a", 0.4734, 0.1809, 0.8773], ["H", "2a", 0.5012, 0.8764, 0.9455], ["H", "2a", 0.4718, 0.161, 0.3118], ["O", "2a", 0.0479, 0.784, 0.4828], ["O", "2a", 0.1817, 0.2887, 0.9368], ["O", "2a", 0.3151, 0.628, 0.4701], ["O", "2a", 0.363, 0.4233, 0.6541], ["O", "2a", 0.4836, 0.9109, 0.8564], ["O", "2a", 0.4943, 0.3314, 0.9114], ["N", "2a", 0.1813, 0.0479, 0.6949]], "relaxed_in": "r²SCAN+rVV10", "starting_structure": "a measured one from the Crystallography Open Database"}, "ground_state": {"method": "r²SCAN+rVV10", "program": "our DFT code", "energy_above_hull_meV_per_atom": 230, "magnetic_order": "none"}, "notes_on_the_results": {"notes": ["The basins leave out 3% of the cell, where the density is under 0.001 electrons per bohr³."]}, "run_times": {"this_property": ["Our DFT code, r²SCAN+rVV10 single point with Bader charges (76 atoms, 72 k-points): 28 s on 16 vCPUs (AMD EPYC)."]}}